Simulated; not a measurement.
{"material": "amorphous SiO₂/largely crystalline HfO₂ with an oxide layer of 75% B and 25% Sn", "family": "dipole layers between amorphous silica and largely crystalline hafnia", "design": {"dopant": "Sn", "codopant": "B", "share": 75}, "added_cations_1e14_per_cm2": {"B": 5.44, "Sn": 1.81}, "method": "Learned potentials made this structure. NEP89 quenched the two films, and PET-MAD relaxed them, and then, with every mass set to 25 u, melted the middle of the stack at 5000 K, held it at 3200 K for 4.5 ps, cooled it to 1400 K in 9 ps and then to 100 K, and relaxed it. r²SCAN at 500 eV (PAW, Γ point, dipole correction) then relaxed it for up to 12 steps, towards 0.12 eV/Å. Atoms tagged 0 stayed where the potentials put them, and those tagged 2 moved as one body. The undoped stacks' and crystalline oxides' values were calculated beforehand in the DFT code, with the same PAW files. A threshold shift is the vacuum step of a blank, which is the same stack with a layer of HfO₂, less this stack's.", "check_against_measurements": "This method missed its check: for six elements, differences between mean shifts were 0.32 V off, where 0.25 was allowed and predicting no change gives 0.44. That supports a large change's direction, and not its size. The other quantities are unchecked. No measured shift was compared for B. No measured shift was compared for Sn.", "limits": "There is no silicon channel, gate metal or fixed charge, and the layer was put at the interface by hand. The potentials have no explicit long-range electrostatics. PET-MAD's energies favour large dipoles more than r²SCAN's do, so it probably exaggerates differences between layers. The slab's free faces can set its gap. The melt's height is fixed by an assumed volume for each oxide, which the added thickness mostly repeats.", "note": "This is one small glass. Its step scatters from glass to glass by 0.6 to 1.2 V, depending on the layer, so only the mean of many is a prediction. A state's shares are as the DFT code divides it among the atoms, and another division would give other shares.", "zero_of_the_shifts": "The blank only adds HfO₂ to HfO₂, which should shift nothing, yet its vacuum step lies 0.26 ± 0.05 V from that of the stack with no layer, for an unknown cause. So the zero of these shifts is unsure by about that much, and those from the blank were mostly more negative than the measured ones. This layer's mean shift is negative from the blank and positive from the stack with no layer, so the calculation doesn't show which way it moves a threshold.", "threshold_shift_of_all_cells_V": {"mean": -0.013, "standard_error": 0.08, "cells": 111, "mean_from_the_stack_with_no_layer": 0.24}, "r2SCAN": {"vacuum_step_hafnia_less_silica_eV": -1.984, "slab_gap_eV": 4.005, "highest_filled_state_shares": {"O": 0.94, "Si": 0.0, "Hf": 0.05, "B": 0.01, "Sn": 0.0}, "lowest_empty_state_shares": {"O": 0.58, "Si": 0.03, "Hf": 0.05, "B": 0.02, "Sn": 0.32}, "threshold_shift_V": 0.324, "largest_force_left_eV_per_angstrom": 0.094, "dopants": {"B": {"effective_coordination_number": 3.12, "oxygen_bond_angstrom": 1.389, "share_of_its_oxygens_on_Si": 0.06, "share_of_its_oxygens_on_Hf": 0.82}, "Sn": {"effective_coordination_number": 4.16, "oxygen_bond_angstrom": 1.972, "share_of_its_oxygens_on_Si": 0.44, "share_of_its_oxygens_on_Hf": 0.44}}, "Si_O_Si_bridges": 45, "oxygens_on_one_Si": 6, "O_O_bonds": 0}, "structure_from_the_learned_potentials": {"cell_angstrom": [10.5, 10.5, 29.0], "elements": "O O O O O O Si O O O O Si O Si O O O O O O Si Si O O O Si O O Si Si O O Si O O O Si Si O O O Si O Si O Si O O O O O Si Si Si O O Si Si O Si O Si O Si O O O Si O O O Si O Hf Hf O O Hf O Hf Hf O O Hf O O Hf O O O O O Hf Hf Hf O O O O O O Hf O Hf O O O Hf O Hf O Hf Hf Hf O O Hf O O O O O O Hf O O O O O O O O Hf O O O Hf Hf O O Hf Hf O O B O Sn O O O B O O B O O B O O B O O Sn B O", "tags": "011100101001001010101011100101000010110010110100011001110010010011011101122211221122222221111111222122221222111221111121211112221121122121222111111111111111111111111", "positions_angstrom": [[5.513, 0.102, 5.646], [9.704, 0.716, 9.999], [0.132, 6.647, 12.386], [6.321, 6.93, 10.376], [1.048, 9.253, 6.409], [4.401, 6.578, 8.534], [4.301, 3.673, 9.788], [0.268, 1.223, 5.605], [5.736, 0.774, 12.57], [9.171, 1.807, 7.591], [7.974, 6.078, 5.476], [4.666, 1.993, 12.453], [6.774, 4.021, 6.455], [9.333, 6.546, 8.218], [8.256, 7.06, 12.136], [2.059, 8.61, 8.723], [9.961, 8.849, 11.046], [5.366, 3.629, 8.536], [9.489, 6.579, 9.832], [2.837, 3.448, 9.096], [5.217, 7.633, 9.442], [8.251, 4.642, 6.255], [4.026, 5.048, 10.659], [5.725, 4.196, 16.282], [5.128, 3.162, 13.462], [6.03, 10.327, 8.66], [4.247, 4.987, 6.492], [6.457, 0.028, 10.194], [10.263, 1.562, 8.743], [2.608, 8.491, 10.26], [8.074, 7.434, 7.664], [4.642, 2.486, 6.237], [9.298, 1.867, 5.971], [9.106, 3.44, 5.533], [0.403, 0.472, 12.409], [2.879, 0.58, 6.145], [6.67, 10.236, 11.792], [2.642, 5.548, 11.371], [4.71, 0.629, 8.119], [7.489, 8.835, 5.55], [3.179, 1.265, 12.742], [4.408, 0.924, 6.529], [2.216, 7.048, 10.906], [1.938, 0.717, 11.831], [7.22, 0.104, 7.606], [2.195, 5.219, 14.431], [5.75, 8.758, 8.423], [9.016, 5.047, 7.644], [2.831, 7.26, 6.589], [1.737, 1.887, 10.767], [2.219, 9.791, 11.117], [1.318, 0.357, 6.525], [1.547, 7.996, 7.316], [1.519, 3.272, 10.0], [2.839, 5.3, 12.96], [1.414, 4.571, 10.939], [7.268, 7.373, 6.23], [4.265, 6.544, 6.912], [6.307, 8.716, 12.275], [5.257, 3.793, 6.924], [1.049, 0.831, 8.062], [6.62, 7.121, 11.979], [5.643, 7.14, 6.27], [7.098, 10.354, 5.994], [4.668, 2.54, 10.894], [4.213, 8.478, 10.371], [0.276, 7.023, 7.598], [9.709, 10.418, 11.415], [2.355, 6.698, 15.08], [0.16, 3.075, 9.182], [8.124, 0.929, 5.333], [9.62, 7.292, 11.279], [9.404, 4.455, 20.02], [0.406, 1.906, 23.237], [0.407, 7.161, 23.235], [5.659, 3.059, 23.658], [9.662, 7.159, 19.675], [5.271, 3.867, 18.181], [9.16, 8.311, 23.66], [9.157, 9.746, 22.131], [0.586, 1.272, 19.741], [9.134, 1.833, 19.573], [2.151, 8.308, 23.661], [7.406, 7.162, 23.24], [7.406, 0.657, 21.65], [3.906, 0.657, 21.648], [2.157, 4.495, 22.138], [5.657, 8.31, 23.667], [9.157, 5.868, 23.608], [5.792, 7.558, 20.117], [10.189, 5.108, 17.652], [0.416, 8.171, 17.284], [3.899, 0.39, 19.469], [0.607, 1.093, 16.515], [7.116, 1.206, 19.423], [2.065, 4.372, 19.729], [7.41, 3.383, 21.843], [3.906, 5.908, 21.653], [0.41, 5.9, 21.655], [3.068, 0.238, 17.581], [0.408, 3.374, 21.846], [3.906, 7.159, 23.239], [5.654, 0.619, 23.605], [2.155, 9.744, 22.13], [2.027, 2.25, 15.848], [0.406, 8.624, 21.837], [2.159, 5.866, 23.609], [5.658, 4.499, 22.134], [7.397, 0.23, 17.761], [4.106, 6.763, 19.685], [3.586, 8.858, 16.233], [5.656, 9.747, 22.136], [9.16, 4.497, 22.137], [9.2, 3.488, 18.245], [5.283, 4.873, 19.896], [5.736, 6.748, 15.429], [0.453, 5.646, 19.376], [5.773, 10.228, 20.061], [2.154, 3.056, 23.666], [5.169, 1.935, 18.975], [3.907, 3.382, 21.849], [0.279, 0.084, 18.21], [8.05, 5.84, 14.806], [6.307, 4.504, 14.425], [7.919, 3.275, 14.677], [9.155, 0.616, 23.604], [3.907, 8.63, 21.85], [0.406, 0.65, 21.652], [4.188, 5.957, 17.852], [3.926, 8.836, 18.621], [7.405, 5.909, 21.656], [9.403, 2.248, 16.334], [7.729, 7.793, 19.793], [9.157, 3.058, 23.663], [5.655, 5.868, 23.608], [1.886, 7.195, 19.528], [7.407, 1.913, 23.233], [0.464, 8.683, 19.198], [7.406, 8.63, 21.849], [2.155, 0.614, 23.602], [3.906, 1.909, 23.234], [7.512, 7.46, 16.008], [1.916, 10.005, 20.065], [9.02, 9.495, 20.013], [7.364, 0.083, 16.402], [8.25, 0.033, 12.105], [9.819, 6.158, 14.097], [0.796, 2.749, 18.281], [0.639, 4.776, 14.482], [0.305, 9.876, 15.6], [2.179, 3.191, 18.87], [7.542, 7.29, 17.914], [7.423, 1.161, 15.557], [0.024, 8.624, 16.067], [2.507, 2.036, 19.678], [9.653, 7.778, 15.324], [8.222, 2.255, 15.48], [3.108, 3.4, 17.692], [6.052, 5.95, 12.89], [2.722, 3.289, 16.321], [7.232, 3.176, 18.4], [3.08, 4.31, 15.47], [3.952, 6.946, 16.176], [3.498, 9.442, 17.444], [7.252, 9.366, 15.825]]}, "structure_after_r2SCAN": {"cell_angstrom": [10.5, 10.5, 29.0], "elements": "O O O O O O Si O O O O Si O Si O O O O O O Si Si O O O Si O O Si Si O O Si O O O Si Si O O O Si O Si O Si O O O O O Si Si Si O O Si Si O Si O Si O Si O O O Si O O O Si O Hf Hf O O Hf O Hf Hf O O Hf O O Hf O O O O O Hf Hf Hf O O O O O O Hf O Hf O O O Hf O Hf O Hf Hf Hf O O Hf O O O O O O Hf O O O O O O O O Hf O O O Hf Hf O O Hf Hf O O B O Sn O O O B O O B O O B O O B O O Sn B O", "tags": "011100101001001010101011100101000010110010110100011001110010010011011101122211221122222221111111222122221222111221111121211112221121122121222111111111111111111111111", "positions_angstrom": [[5.513, 0.102, 5.646], [9.637, 0.768, 9.989], [0.065, 6.858, 12.409], [6.34, 6.973, 10.335], [1.048, 9.253, 6.409], [4.401, 6.578, 8.534], [4.293, 3.668, 9.782], [0.268, 1.223, 5.605], [5.637, 0.79, 12.579], [9.171, 1.807, 7.591], [7.974, 6.078, 5.476], [4.547, 1.985, 12.431], [6.774, 4.021, 6.455], [9.333, 6.546, 8.218], [8.193, 6.972, 12.128], [2.059, 8.61, 8.723], [9.705, 8.918, 10.983], [5.366, 3.629, 8.536], [9.471, 6.585, 9.831], [2.837, 3.448, 9.096], [5.198, 7.645, 9.428], [8.251, 4.642, 6.255], [4.009, 5.031, 10.678], [5.404, 4.675, 16.093], [4.916, 3.199, 13.42], [6.03, 10.327, 8.66], [4.247, 4.987, 6.492], [6.429, 0.059, 10.194], [10.263, 1.562, 8.743], [2.582, 8.454, 10.251], [8.074, 7.434, 7.664], [4.642, 2.486, 6.237], [9.298, 1.867, 5.971], [9.106, 3.44, 5.533], [0.336, 0.473, 12.368], [2.879, 0.58, 6.145], [6.634, 10.318, 11.795], [2.596, 5.538, 11.335], [4.71, 0.629, 8.119], [7.489, 8.835, 5.55], [3.08, 1.245, 12.72], [4.408, 0.924, 6.529], [2.138, 6.992, 10.786], [1.869, 0.668, 11.794], [7.22, 0.104, 7.606], [1.871, 5.571, 14.3], [5.75, 8.758, 8.423], [9.016, 5.047, 7.644], [2.831, 7.26, 6.589], [1.721, 1.791, 10.67], [2.15, 9.711, 11.148], [1.318, 0.357, 6.525], [1.547, 7.996, 7.316], [1.519, 3.227, 9.99], [2.718, 5.482, 12.939], [1.41, 4.482, 10.986], [7.268, 7.373, 6.23], [4.265, 6.544, 6.912], [6.351, 8.775, 12.257], [5.257, 3.793, 6.924], [1.049, 0.831, 8.062], [6.563, 7.187, 11.931], [5.643, 7.14, 6.27], [7.098, 10.354, 5.994], [4.622, 2.51, 10.872], [4.188, 8.442, 10.397], [0.276, 7.023, 7.598], [9.605, 10.485, 11.402], [1.958, 7.105, 14.826], [0.168, 3.08, 9.158], [8.124, 0.929, 5.333], [9.556, 7.345, 11.248], [8.864, 4.888, 19.784], [-0.175, 2.37, 23.017], [-0.175, 7.625, 23.015], [5.078, 3.524, 23.439], [9.104, 7.617, 19.452], [4.774, 4.325, 17.954], [8.579, 8.775, 23.44], [8.576, 10.21, 21.912], [0.012, 1.726, 19.532], [8.576, 2.271, 19.361], [1.57, 8.773, 23.442], [6.825, 7.627, 23.02], [6.824, 1.121, 21.431], [3.324, 1.121, 21.429], [1.575, 4.96, 21.919], [5.076, 8.775, 23.448], [8.576, 6.333, 23.389], [5.188, 8.04, 19.894], [9.636, 5.538, 17.415], [-0.039, 8.577, 17.095], [3.327, 0.88, 19.26], [0.329, 1.4, 16.354], [6.566, 1.648, 19.208], [1.512, 4.849, 19.577], [6.828, 3.847, 21.624], [3.325, 6.372, 21.434], [-0.172, 6.364, 21.436], [2.286, 0.72, 17.314], [-0.173, 3.838, 21.626], [3.324, 7.623, 23.02], [5.072, 1.083, 23.386], [1.574, 10.208, 21.91], [1.563, 2.768, 15.676], [-0.175, 9.088, 21.617], [1.578, 6.331, 23.39], [5.077, 4.964, 21.914], [6.835, 0.609, 17.601], [3.533, 7.189, 19.453], [2.979, 9.376, 15.967], [5.075, 10.212, 21.916], [8.579, 4.962, 21.918], [8.681, 3.895, 17.994], [4.714, 5.313, 19.673], [5.296, 7.436, 15.182], [-0.123, 6.094, 19.144], [5.173, 10.709, 19.864], [1.573, 3.52, 23.447], [4.611, 2.369, 18.681], [3.326, 3.846, 21.629], [-0.333, 0.512, 18.028], [7.71, 6.12, 14.792], [6.048, 4.643, 14.253], [7.72, 3.551, 14.422], [8.574, 1.08, 23.384], [3.326, 9.095, 21.631], [-0.176, 1.114, 21.432], [3.707, 6.472, 17.594], [3.351, 9.421, 18.343], [6.824, 6.374, 21.436], [9.031, 2.562, 16.203], [7.148, 8.236, 19.58], [8.576, 3.523, 23.444], [5.073, 6.333, 23.388], [1.35, 7.657, 19.328], [6.826, 2.377, 23.013], [-0.087, 9.131, 18.993], [6.824, 9.095, 21.629], [1.574, 1.078, 23.382], [3.324, 2.373, 23.015], [7.102, 7.822, 15.825], [1.349, 10.469, 19.855], [8.416, 9.942, 19.809], [6.98, 0.467, 16.249], [8.182, 0.201, 12.136], [9.484, 6.43, 14.028], [0.294, 3.219, 18.128], [0.335, 5.068, 14.394], [-0.032, 10.24, 15.381], [1.644, 3.657, 18.738], [6.973, 7.648, 17.733], [6.998, 1.572, 15.432], [-0.376, 8.998, 15.84], [1.958, 2.498, 19.542], [9.291, 8.147, 15.083], [7.922, 2.556, 15.31], [2.602, 3.864, 17.592], [5.849, 6.078, 12.806], [2.263, 3.762, 16.214], [6.704, 3.604, 18.236], [2.741, 4.767, 15.424], [3.523, 7.5, 15.923], [2.85, 9.956, 17.172], [7.087, 9.759, 15.668]]}, "run_times": ["melt and quench of 2 cells with the learned potential PET-MAD, 64 runs (165 atoms): 3,891 to 7,274 s each on 4 vCPUs (AMD EPYC).", "r²SCAN relaxation, 127 runs (165 atoms): 132 to 909 s each on 16 vCPUs (AMD EPYC, Intel Xeon).", "HSE06 single point, 4 runs (165 atoms): 714 to 772 s each on 16 vCPUs (Intel Xeon)."]}